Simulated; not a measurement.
{"formula": "Ca4PNSe", "space_group": "Cmcm", "property": "electronic permittivity and Born charges", "method": {"name": "HSE06 perturbation theory, with the ions held, on the structure from r²SCAN", "program": "dft", "known_error": "In our tests of HSE06 on 19 crystals without moments, the electronic permittivity was typically 2% from the measured one, and at worst 35% too low."}, "notes": ["The indices and the reflectance, at normal incidence, hold well below the gap and above the vibrations, and the polarisability is by Clausius and Mossotti's relation. A single permittivity is a mean over directions, and the single index and the reflectance follow from the mean electronic permittivity. The principal indices are listed lowest first, and the birefringence is their spread.", "Tensors have x along a and y in the plane of a and b, and a Born tensor is that of the atom at its site's listed position, with a row for each direction of the field. An element's sites are numbered in the structure's order.", "The remaining notes are on the crystal's structure and ground state.", "The gap in r²SCAN is typically 20 to 30% too narrow, by our tests."], "caution": "Some of these results are doubtful; see the notes after them.", "structure": {"cell": {"a": 6.533, "b": 14.912, "c": 6.539}, "sites": [["Ca", "4c", 0, 0.0811, 0.25], ["Ca", "4c", 0, 0.4107, 0.25], ["Ca", "8d", 0.25, 0.25, 0], ["P", "4c", 0, 0.8876, 0.25], ["N", "4c", 0, 0.2516, 0.25], ["Se", "4c", 0, 0.6082, 0.25]], "relaxed_in": "r²SCAN", "starting_structure": "a calculated one from the Alexandria database"}, "values": {"electronic_permittivity": 6.07, "refractive_index": 2.46, "principal_refractive_indices": [2.414, 2.488, 2.489], "birefringence": 0.075, "reflectance_below_the_gap": 0.179, "electronic_polarisability_Å3_per_formula_unit": 23.9, "electronic_permittivity_tensor": [[6.2, 0, 0], [0, 5.83, 0], [0, 0, 6.19]], "born_charges_e": [{"site": "Ca1", "mean": 2.36, "tensor": [[2.04, 0, 0], [0, 2.6, 0], [0, 0, 2.44]]}, {"site": "Ca2", "mean": 2.43, "tensor": [[2.56, 0, 0], [0, 2.55, 0], [0, 0, 2.18]]}, {"site": "Ca3", "mean": 2.27, "tensor": [[2.47, 0.14, 0.07], [0.13, 1.88, 0.13], [0.07, 0.15, 2.47]]}, {"site": "P", "mean": -3.01, "tensor": [[-3.0, 0, 0], [0, -2.97, 0], [0, 0, -3.06]]}, {"site": "N", "mean": -3.81, "tensor": [[-3.95, 0, 0], [0, -3.53, 0], [0, 0, -3.95]]}, {"site": "Se", "mean": -2.51, "tensor": [[-2.58, 0, 0], [0, -2.42, 0], [0, 0, -2.54]]}]}, "ground_state": {"method": "r²SCAN", "program": "dft", "energy_above_hull_meV_per_atom": 35, "magnetic_order": "none"}, "notes_on_the_results": {"notes": ["Where the gap without exact exchange is narrow or closed, as it is here, HSE06's electronic permittivity can be far off.", "The structure's stability wasn't tested in HSE06. In r²SCAN a vibration at Γ is imaginary, at 30i cm⁻¹."]}, "run_times": {"this_property": ["HSE06 single point (14 atoms, 36 k-points): 49 s on 16 vCPUs (Intel Xeon).", "HSE06 DFPT permittivity and Born charges with their ground state (14 atoms, 36 k-points, further k-points of its own for the field's response): 76 s on 32 vCPUs (AMD EPYC).", "Together these used 54 vCPU-minutes."]}}